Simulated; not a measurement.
{"formula": "Li3Fe2(PO4)3", "space_group": "R-3", "property": "phonon spectrum", "method": {"name": "harmonic phonons by finite displacements in r²SCAN+U", "program": "The DFT code for the forces and phonopy 4.13 for the interpolation, with our own scripts for the force constants and sums", "known_error": "In our tests of r²SCAN on magnetic insulators, mostly with a U, the highest optical frequency at Γ, without any longitudinal shift, was typically 1% from the measured one and at worst 35% (17 crystals), and the entropy, which lacks the spins' part, up to 22% too low (4)."}, "notes": ["The force constants are from frozen waves at 4 distinct wavevectors, on a superlattice that is at least 16 Å across.", "The LO–TO splitting is from Born charges and ε∞ found by perturbation theory with PBEsol+U, on the crystal as relaxed in PBEsol+U, with a U of 3.5 eV on Fe, so the longitudinal modes and the highest frequency are less sure than the rest.", "The optical frequencies at Γ are without the shift of the longitudinal modes.", "The sums over the modes are given whether or not the crystal survives to each temperature, and leave out anharmonicity, thermal expansion and the spins' part.", "The forces are those of its calculated ferrimagnetic order at 0 K.", "An instability between the calculated wavevectors could be missed, as could a weak one to a uniform strain.", "The Debye temperature is that of a Debye spectrum with the same mean frequency, and can lie far from the usual one, which rests on the sound waves.", "The dispersion's lines are in the reciprocal axes of the conventional cell, and run from Γ up to the wave that doubles the primitive cell. A point with * is interpolated, which is least sure for the lowest branches, and can make a real mode imaginary. At ζ = 0 the longitudinal modes have their shift for that direction. Only the lowest and the highest modes are listed, and … stands for the rest.", "Wavevectors q are in the reciprocal axes of the conventional cell.", "The remaining notes are on the crystal's structure and ground state.", "A real form can lie above another if it is made at high pressure or temperature. DFT can also misrank two forms, as r²SCAN puts rutile above anatase, and hcp Co above bcc.", "In our tests on oxides, the gap in r²SCAN with a U missed measured ones by 0.5 eV on average, and was about as often too wide as too narrow.", "r²SCAN+U can choose the wrong magnetic order, or give one to a crystal that really has none."], "caution": "The crystal's structure or ground state is in some doubt; see the notes after the results.", "structure": {"cell": {"a": 8.336, "c": 22.517}, "sites": [["Li", "18f", 0.0206, 0.3825, 0.2147], ["Fe", "6c", 0, 0, 0.151], ["Fe", "6c", 0, 0, 0.3537], ["P", "18f", -0.0004, 0.7086, 0.25], ["O", "18f", 0.0031, 0.1981, 0.6932], ["O", "18f", 0.0506, 0.8362, 0.5882], ["O", "18f", 0.0927, 0.8545, 0.1986], ["O", "18f", 0.0973, 0.8655, 0.8974]], "relaxed_in": "r²SCAN+U (U = 2.5 eV on Fe)", "starting_structure": "a measured one from the Crystallography Open Database"}, "values": {"has_imaginary_modes": false, "highest_frequency_cm-1": 1274, "optical_frequencies_at_gamma_cm-1": [116, 116, 120, 121, 121, 133, 139, 139, 156, 156, 157, 169, 169, 170, 173, 173, 192, 192, 198, 198, 203, 206, 214, 224, 225, 225, 231, 231, 233, 243, 245, 245, 254, 258, 258, 269, 269, 270, 286, 286, 290, 293, 307, 307, 314, 321, 323, 323, 329, 336, 336, 396, 396, 402, 407, 417, 417, 430, 430, 439, 439, 440, 442, 442, 444, 456, 456, 467, 469, 483, 485, 495, 495, 515, 515, 549, 549, 550, 550, 573, 585, 596, 596, 603, 603, 609, 609, 609, 610, 619, 623, 623, 633, 914, 914, 917, 917, 923, 937, 989, 989, 991, 991, 1006, 1019, 1019, 1022, 1022, 1025, 1076, 1095, 1114, 1114, 1122, 1122, 1204, 1232], "highest_longitudinal_frequency_at_gamma_cm-1": 1268, "frequencies_at_zone_boundary_cm-1": {"q = (0, 1/2, 1)": [75, 83, 94, 112, 112, 115, 119, 123, 126, 129, 140, 144, 146, 152, 164, 170, 172, 175, 189, 193, 199, 199, 206, 208, 211, 213, 215, 221, 230, 233, 234, 238, 242, 248, 252, 255, 262, 268, 274, 276, 283, 288, 290, 294, 297, 297, 301, 307, 311, 315, 324, 326, 337, 340, 384, 387, 397, 406, 410, 412, 428, 432, 439, 441, 441, 442, 453, 456, 456, 462, 464, 467, 488, 492, 500, 507, 507, 515, 547, 551, 565, 565, 571, 571, 595, 600, 601, 602, 612, 614, 614, 618, 625, 625, 627, 634, 912, 914, 917, 920, 934, 944, 989, 990, 995, 997, 1004, 1006, 1017, 1023, 1036, 1048, 1085, 1094, 1118, 1124, 1139, 1145, 1218, 1237], "q = (1/2, 0, 1/2)": [76, 88, 95, 99, 105, 109, 112, 120, 131, 133, 146, 151, 162, 164, 167, 174, 176, 183, 184, 190, 194, 201, 203, 206, 207, 212, 217, 219, 222, 225, 231, 234, 239, 245, 254, 255, 259, 269, 271, 272, 278, 283, 287, 293, 294, 298, 306, 309, 316, 321, 328, 331, 335, 345, 388, 396, 401, 405, 407, 409, 427, 434, 435, 436, 444, 444, 452, 457, 458, 464, 465, 468, 489, 494, 498, 503, 512, 516, 550, 554, 558, 568, 571, 573, 593, 598, 604, 607, 610, 615, 617, 618, 621, 622, 626, 634, 912, 913, 921, 922, 933, 933, 987, 993, 996, 997, 1004, 1006, 1019, 1021, 1041, 1053, 1076, 1085, 1122, 1125, 1147, 1150, 1222, 1226], "q = (0, 0, 3/2)": [76, 89, 89, 93, 93, 111, 111, 117, 117, 122, 149, 149, 159, 162, 176, 176, 177, 177, 180, 186, 195, 195, 198, 198, 198, 199, 215, 223, 223, 227, 235, 235, 248, 248, 250, 257, 257, 268, 270, 273, 273, 286, 297, 297, 300, 301, 301, 305, 313, 313, 336, 336, 370, 379, 400, 400, 402, 411, 414, 414, 429, 429, 436, 436, 441, 441, 441, 442, 454, 454, 469, 474, 484, 491, 498, 498, 512, 512, 549, 549, 552, 552, 580, 581, 597, 597, 598, 598, 612, 612, 613, 624, 626, 626, 626, 627, 916, 916, 916, 916, 921, 978, 985, 985, 994, 994, 1002, 1019, 1019, 1022, 1022, 1052, 1094, 1113, 1113, 1113, 1123, 1123, 1201, 1274]}, "dispersion_cm-1": {"(ζ, 0, 0)": {"ζ = 0": [0, 0, 0, 116, 116, 119, 121, 121, 133, 139, 139, 156, 156, 157, 169, 170, 170, 173, 173, 192, 198, "…", 1114, 1122, 1122, 1178, 1204, 1232], "ζ = 3/4*": [65, 77, 87, 106, 109, 112, 116, 121, 124, 135, 141, 147, 152, 160, 168, "…", 1124, 1130, 1140, 1206, 1256], "ζ = 3/2": [75, 83, 94, 112, 112, 115, 119, 123, 126, 129, 140, 144, 146, 152, 164, "…", 1124, 1139, 1145, 1218, 1237]}, "(ζ, ζ, 0)": {"ζ = 0": [0, 0, 0, 116, 116, 119, 121, 121, 133, 139, 139, 156, 156, 157, 169, 170, 170, 173, 173, 192, 198, "…", 1114, 1122, 1122, 1178, 1204, 1232], "ζ = 1/3*": [79, 87, 92, 98, 103, 116, 120, 123, 131, 135, 141, 150, 153, 162, 167, "…", 1127, 1145, 1149, 1220, 1229], "ζ = 1/2": [75, 83, 94, 112, 112, 115, 119, 123, 126, 129, 140, 144, 146, 152, 164, "…", 1124, 1139, 1145, 1218, 1237]}, "(0, 0, ζ)": {"ζ = 0": [0, 0, 0, 116, 116, 120, 121, 121, 133, 139, 139, 156, 156, 157, 169, 169, 172, 173, 173, 192, 192, 198, 198, 203, 206, "…", 1105, 1114, 1114, 1122, 1122, 1204, 1268], "ζ = 3/4*": [48, 48, 65, 103, 111, 111, 117, 117, 131, 131, 147, 151, 151, 162, 167, 167, 176, 177, 177, 197, 197, 197, 199, 199, "…", 1108, 1114, 1114, 1123, 1123, 1203, 1271], "ζ = 3/2": [76, 89, 89, 93, 93, 111, 111, 117, 117, 122, 149, 149, 159, 162, 176, 176, 177, 177, 180, 186, 195, 195, 198, "…", 1113, 1113, 1113, 1123, 1123, 1201, 1274]}}, "density_of_states": {"bin_width_cm-1": 100, "percent_of_modes": [3, 16, 19, 9, 15, 9, 8, 0, 0, 8, 7, 3, 2]}, "mean_frequency_cm-1": 484, "mean_frequency_by_element_cm-1": {"Li": 381, "Fe": 250, "P": 642, "O": 509}, "debye_temperature_of_the_mean_frequency_K": 928, "widest_gap_cm-1": 276, "branch_groups": [{"branches": 60, "range_cm-1": [0, 417], "kinetic_energy_percent": {"O": 56, "Fe": 18, "Li": 15}}, {"branches": 12, "range_cm-1": [425, 475], "kinetic_energy_percent": {"O": 58, "Li": 35}}, {"branches": 6, "range_cm-1": [481, 518], "kinetic_energy_percent": {"Li": 52, "O": 40}}, {"branches": 6, "range_cm-1": [547, 585], "kinetic_energy_percent": {"O": 63, "P": 23, "Li": 12}}, {"branches": 12, "range_cm-1": [592, 635], "kinetic_energy_percent": {"O": 69, "P": 22}}, {"branches": 6, "range_cm-1": [911, 978], "kinetic_energy_percent": {"O": 70, "P": 29}}, {"branches": 16, "range_cm-1": [985, 1178], "kinetic_energy_percent": {"O": 70, "P": 30}}, {"branches": 2, "range_cm-1": [1201, 1274], "kinetic_energy_percent": {"O": 63, "P": 36}}], "zero_point_energy_meV_per_atom": 90.0, "vibrational_free_energy_meV_per_atom": {"50 K": 90, "100 K": 89, "200 K": 82, "298 K": 70, "600 K": 0, "1000 K": -145}, "vibrational_entropy_J_per_K_mol_atoms": {"50 K": 0.6, "100 K": 3.1, "200 K": 9.4, "298 K": 15.2, "600 K": 28.7, "1000 K": 40.3}, "isochoric_heat_capacity_J_per_K_mol_atoms": {"50 K": 1.7, "100 K": 5.9, "200 K": 12.5, "298 K": 16.4, "600 K": 21.7, "1000 K": 23.6}, "isochoric_specific_heat_at_298_K_J_per_g_K": 0.787, "mean_on_site_force_constant_N_per_m": {"Li": 67, "Fe": 259, "P": 1002, "O": 343}, "rms_displacement_along_one_axis_at_298_K_Å": {"Li": 0.12, "Fe": 0.07, "P": 0.067, "O": 0.093}, "rms_displacement_along_one_axis_at_0_K_Å": {"Li": 0.087, "Fe": 0.039, "P": 0.039, "O": 0.058}, "rms_displacement_by_axis_at_298_K_Å": {"Li": {"c": 0.147, "perpendicular to c": 0.104}, "Fe": {"c": 0.072, "perpendicular to c": 0.069}, "P": {"c": 0.069, "perpendicular to c": 0.065}, "O": {"c": 0.097, "perpendicular to c": 0.091}}}, "ground_state": {"method": "r²SCAN+U", "program": "dft", "energy_above_hull_meV_per_atom": 6, "magnetic_order": "ferrimagnetic"}, "notes_on_the_results": {"notes": ["The zone's boundary is listed only where a wave doubles the cell. The softest mode there has 47% of its kinetic energy on O, 29% on Fe and 20% on P. O moves furthest.", "The remaining notes are on the crystal's structure and ground state.", "The crystal lies 6 meV per atom above another structure of this formula, one from the Materials Project in space group P2_1/c.", "Its opposed Fe moments are equal, as in an antiferromagnet, and it counts as ferrimagnetic only because no symmetry relates their sites."]}, "run_times": {"this_property": ["r²SCAN+U single point, 184 runs (spin-polarised): from 18 s (40 atoms, 4×4×4 k-mesh) to 5.5 min (80 atoms, 32 k-points) on 16 vCPUs, summing to 4.1 h.", "PBEsol+U single point (40 atoms, 25 k-points, spin-polarised): 24 s on 4 vCPUs (Intel Xeon).", "PBEsol+U single point (40 atoms, 98 k-points, spin-polarised): 14 s on 16 vCPUs (AMD EPYC).", "PBEsol+U relaxation (40 atoms, 25 k-points, spin-polarised, 5 steps): 9 s on 16 vCPUs (AMD EPYC).", "PBEsol+U single point with band energies, 3 runs (40 atoms, 98 k-points, spin-polarised): from 21 s (bands at 15 k-points) to 27 s (bands at 47 k-points) on 16 vCPUs (AMD EPYC), summing to 71 s.", "PBEsol+U DFPT permittivity and Born charges with their ground state (40 atoms, 50 k-points, further k-points of its own for the field's response, spin-polarised): 2.3 min on 16 vCPUs (Intel Xeon).", "phonopy, phonon spectrum and thermal properties from given force constants (40 atoms): 19 s on 4 vCPUs (AMD EPYC).", "phonopy, phonon density of states from given force constants (40 atoms): 9 s on 4 vCPUs (AMD EPYC).", "phonopy, phonon dispersion from given force constants (40 atoms): 2 s on 4 vCPUs (AMD EPYC).", "Together these used 66 vCPU-hours."]}}